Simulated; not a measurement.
{"formula": "NiCoCl4", "space_group": "P2/m", "property": "electric field gradients and quadrupole couplings", "method": {"name": "r²SCAN+U+rVV10 (U = 2.4 eV on Ni and 2.3 eV on Co)", "program": "our DFT code", "known_error": "In our tests on 74 crystals, none a known magnet or with a U, 83 quadrupole couplings lay typically 10% from the measured ones, but small ones can be far off, and in four salts with nearly degenerate d orbitals Fe's Mössbauer splittings were mostly 1.6 to 3 times too large."}, "notes": ["The gradients are for atoms at rest. Vzz is the tensor's principal value of largest size. A coupling is the size of eQVzz/h, for the isotope's tabulated quadrupole moment Q (Stone, IAEA, INDC(NDS)-0833, 2021). A site's number counts its element's sites in the structure's order.", "The gradient at Ni is less sure than the known error says. In our repeats of gradients over 0.3 × 10²¹ V/m² that passed our other checks, our DFT code's and VASP's sizes differed by over a quarter at 17 of 48 sites of Ni and 12 of 44 of Ir, against 4% of all others.", "The gradients are those of the magnetic state, whose order, uneven filling of the orbitals or slight distortion can give a site a gradient or an asymmetry that the structure's symmetry forbids. Where it makes a site's atoms differ, the largest is given. An NQR line leaves out the hyperfine field of that order, which would split it.", "The remaining notes are on the crystal's structure and ground state.", "In our tests on five chlorides and bromides, the gap in r²SCAN with a U was up to 1.5 eV too narrow.", "r²SCAN+U+rVV10 can choose the wrong magnetic order, or give one to a crystal that really has none."], "caution": "The crystal's structure or ground state is in some doubt; see the notes after the results.", "values": {"sites": {"Ni": {"Vzz_1e21_V_per_m2": -0.26, "asymmetry": 0.48, "isotope": "61Ni", "quadrupole_coupling_size_MHz": 1.01, "highest_NQR_line_MHz": 0.526}, "Co": {"Vzz_1e21_V_per_m2": 9.32, "asymmetry": 0.2, "isotope": "59Co", "quadrupole_coupling_size_MHz": 94.7, "highest_NQR_line_MHz": 20.2}, "Cl1": {"Vzz_1e21_V_per_m2": -2.48, "asymmetry": 0.62, "Vzz_axis": "at 64° to its shortest bond (to Ni)", "isotope": "35Cl", "quadrupole_coupling_size_MHz": 4.91, "highest_NQR_line_MHz": 2.61}, "Cl2": {"Vzz_1e21_V_per_m2": -3.22, "asymmetry": 0.41, "Vzz_axis": "at 62° to its shortest bond (to Ni)", "isotope": "35Cl", "quadrupole_coupling_size_MHz": 6.37, "highest_NQR_line_MHz": 3.27}}}, "structure": {"cell": {"a": 6.092, "b": 3.507, "c": 6.09, "beta": 109.51}, "sites": [["Ni", "1a", 0, 0, 0], ["Co", "1e", 0.5, 0.5, 0], ["Cl", "2m", 0.2513, 0, 0.7682], ["Cl", "2n", 0.2396, 0.5, 0.2313]], "relaxed_in": "r²SCAN+U+rVV10 (U = 2.4 eV on Ni and 2.3 eV on Co)", "starting_structure": "a calculated one from the Alexandria database"}, "ground_state": {"method": "r²SCAN+U+rVV10", "program": "our DFT code", "energy_above_hull_meV_per_atom": 2, "magnetic_order": "antiferromagnetic"}, "notes_on_the_results": {"notes": ["By Löwdin's projections, Cl1's p orbital along the axis of Vzz holds 1.88 electrons, and the two across it 1.84 each on average; Cl2's p orbital along the axis of Vzz holds 1.88 electrons, and the two across it 1.84 each on average. These counts move charge from anions to cations, so they compare only between sites with like neighbours, and to about 0.03 electron. In our tests an imbalance of under 0.2 electron followed the gradient poorly.", "The remaining notes are on the crystal's structure and ground state.", "The electrons with a U may settle in several states, and this is the lowest that a search found in this cell."]}, "run_times": {"this_property": ["Our DFT code, r²SCAN+U+rVV10 single point with electric field gradients (12 atoms, 162 k-points, spin-polarised): 13 s on 16 vCPUs (Intel Xeon).", "Our DFT code, r²SCAN+U+rVV10 single point (12 atoms, 162 k-points, spin-polarised): 32 s on 16 vCPUs (Intel Xeon).", "Together these used 12 vCPU-minutes."]}}